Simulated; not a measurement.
{"formula": "NbNiAs", "space_group": "Pnma", "property": "Seebeck coefficient against doping and temperature", "of": {"carriers": "holes"}, "method": {"name": "Boltzmann equation at a constant relaxation time, on r²SCAN's bands with spin–orbit coupling", "program": "The DFT code and BoltzTraP2 26.3.1", "known_error": "In our tests on six undoped semimetals at 300 K, it had the wrong sign in four, and missed the measured coefficients by 9 to 177 μV/K. In later tests with the DFT code on ScAs and WSi₂, whose bands overlap by over 1 eV, it had the right signs, and missed their small coefficients by up to 7 μV/K. Our only test on a doped crystal whose bands overlap by over 0.1 eV in r²SCAN was Cu₃SbSe₄, which is really a semiconductor, and there it missed measured coefficients by up to 340 μV/K."}, "notes": ["BoltzTraP2 interpolated the bands from 803 k-points that symmetry leaves distinct, and misses further points near the edges by about 6 meV.", "Each mass is that of one parabolic band with as many holes and the same conductivity or Seebeck coefficient. Those are of the holes alone, and count the undoped crystal's own among them.", "The values without an axis are for grains of all orientations side by side.", "While one sign of carrier conducts, the coefficient depends on how the relaxation time changes with energy, and not on its length. The second set of values has scattering in proportion to the density of states, which in doped crystals missed measurements by more, nearly always falling short, and sometimes had the wrong sign. Among undoped semimetals it had the measured sign in CoSi, NbP, NbAs, TaAs and ScAs, but on r²SCAN's bands not in Fe₂VAl.", "Doping only moves the Fermi level in the static crystal's bands, which is crude at 10²¹ per cm³. Phonon drag and polarons are left out, and whether the crystal can be so doped or so heated isn't calculated."], "caution": "Some of these results are doubtful; see the notes after them.", "structure": {"cell": {"a": 6.315, "b": 3.699, "c": 7.259}, "sites": [["Nb", "4c", 0.0166, 0.25, 0.1636], ["Ni", "4c", 0.1613, 0.25, 0.5749], ["As", "4c", 0.2902, 0.25, 0.8813]], "relaxed_in": "r²SCAN", "starting_structure": "a calculated one from the Materials Project"}, "values": {"net_doping_per_cm3": [1e+18, 1e+19, 1e+20, 1e+21], "seebeck_coefficient_microvolt_per_K": {"300 K": [14, 15, 19, 30], "600 K": [4, 5, 9, 37], "900 K": [-2, -2, 1, 25]}, "seebeck_coefficient_with_scattering_by_density_of_states_microvolt_per_K": {"300 K": [-7, -7, -8, -14], "600 K": [-10, -10, -11, -20], "900 K": [-10, -10, -11, -19]}, "seebeck_coefficient_by_axis_microvolt_per_K": {"a": {"300 K": [10, 11, 16, 33], "600 K": [1, 1, 6, 39], "900 K": [-4, -4, -1, 26]}, "b": {"300 K": [3, 3, 8, 23], "600 K": [-13, -12, -8, 22], "900 K": [-20, -20, -18, 6]}, "c": {"300 K": [28, 28, 31, 32], "600 K": [23, 23, 27, 46], "900 K": [16, 16, 19, 38]}}, "conductivity_over_relaxation_time_1e18_per_ohm_m_s": {"300 K": [77, 77, 79, 110], "600 K": [93, 93, 93, 110], "900 K": [110, 110, 110, 110]}, "conductivity_over_relaxation_time_by_axis_1e18_per_ohm_m_s": {"a": {"300 K": [78, 78, 80, 110], "600 K": [96, 97, 97, 110], "900 K": [120, 120, 120, 120]}, "b": {"300 K": [70, 70, 71, 87], "600 K": [84, 84, 84, 89], "900 K": [99, 99, 98, 98]}, "c": {"300 K": [83, 84, 87, 120], "600 K": [97, 97, 99, 120], "900 K": [110, 110, 110, 130]}}, "undoped_seebeck_coefficient_microvolt_per_K": {"300 K": 14, "600 K": 4, "900 K": -2}, "undoped_seebeck_coefficient_with_scattering_by_density_of_states_microvolt_per_K": {"300 K": -7, "600 K": -10, "900 K": -10}, "undoped_seebeck_coefficient_by_axis_microvolt_per_K": {"a": {"300 K": 10, "600 K": 1, "900 K": -4}, "b": {"300 K": 3, "600 K": -13, "900 K": -20}, "c": {"300 K": 28, "600 K": 23, "900 K": 16}}, "undoped_conductivity_over_relaxation_time_1e18_per_ohm_m_s": {"300 K": 77, "600 K": 93, "900 K": 110}, "undoped_conductivity_over_relaxation_time_by_axis_1e18_per_ohm_m_s": {"a": {"300 K": 78, "600 K": 96, "900 K": 120}, "b": {"300 K": 70, "600 K": 84, "900 K": 99}, "c": {"300 K": 83, "600 K": 97, "900 K": 110}}, "undoped_carriers_of_each_sign_per_cm3": {"300 K": 3.1e+20, "600 K": 5e+20, "900 K": 8.3e+20}, "fermi_level_below_the_valence_band_top_eV": {"300 K": [0.12, 0.12, 0.13, 0.21], "600 K": [0.12, 0.12, 0.12, 0.19], "900 K": [0.11, 0.11, 0.12, 0.17]}, "conductivity_mass_in_electron_masses": {"300 K": [0.23, 0.23, 0.24, 0.34], "600 K": [0.32, 0.32, 0.33, 0.42], "900 K": [0.46, 0.46, 0.47, 0.54]}, "seebeck_mass_in_electron_masses": {"300 K": [1.6, 1.6, 1.6, 1.8], "600 K": [1.8, 1.8, 1.8, 1.9], "900 K": [1.9, 1.9, 1.9, 1.9]}, "highest_power_factor_over_relaxation_time_1e10_W_per_m_K2_s": {"300 K": 9.8, "600 K": 15, "900 K": 7.0}, "doping_at_that_power_factor_per_cm3": {"300 K": 1e+21, "600 K": 1e+21, "900 K": 1e+21}, "seebeck_coefficient_at_that_power_factor_microvolt_per_K": {"300 K": 30, "600 K": 37, "900 K": 25}, "overlap_of_these_bands_eV": 0.33}, "ground_state": {"method": "r²SCAN", "program": "dft", "energy_above_hull_meV_per_atom": 0, "magnetic_order": "none"}, "notes_on_the_results": {"notes": ["The undoped crystal's own electrons and holes change the coefficient by 10 μV/K or more up to 10²¹ per cm³ at 300 K, up to 10²¹ at 600 K and up to 10²¹ at 900 K, and the second set's often at heavier doping and lower temperature too. Those values, of which some even have their sign reversed, hang on the overlap, and on giving electrons and holes the same relaxation time. r²SCAN can close a real gap. HSE06 gives these bands no gap.", "The bands have an overlap of 0.33 eV, against an overlap of 0.37 eV without spin–orbit coupling. A narrow gap or an overlap can change much with the method, and these results with it.", "Within 0.3 eV of their top, the valence bands have maxima at a point near k = (0.25, 0.33, 0) (4 valleys), at a point near k = (0.17, 0, 0.27) (4 valleys, 0.02 eV lower), at a point near k = (0, 0.47, 0.02) (2 valleys, 0.04 eV lower), at a point near k = (0, 0.22, 0.47) (4 valleys, 0.04 eV lower) and further off at other points. Here k is in the reciprocal axes of the conventional cell. Valleys with a barrier of under 15 meV between them count as one.", "If the real crystal has a gap, even HSE06 may leave it too narrow or closed, since the structure was relaxed without one, which can move the bonds that set it.", "The undoped values hang on the overlap, and the coefficient above all on the assumption that electrons and holes have the same relaxation time. At 300 and 600 K the two sets disagree even in its sign, so the bands alone don't settle it.", "The highest power factor is sought among the dopings of 10¹⁷ to 10²¹ per cm³ that give the coefficient the carriers' own sign, and leave the Fermi level within 0.5 eV of the overlap. At 300, 600 and 900 K it is still rising at one of those limits. At 300, 600 and 900 K its coefficient is under 100 μV/K in size, so the carriers' own conduction of heat would leave a poor thermoelectric."]}, "run_times": {"this_property": ["r²SCAN+SOC single point with band energies, 7 runs (12 atoms, 320 k-points): from 39 s (bands at 52 k-points) to 69 s (bands at 132 k-points) on 16 vCPUs (AMD EPYC), summing to 6.2 min.", "BoltzTraP2, band interpolation and Boltzmann transport (12 atoms, 16 bands, 803 irreducible k-points): 39 s on 4 vCPUs (AMD EPYC).", "BoltzTraP2, band interpolation and search for valleys (12 atoms, 16 bands, 803 irreducible k-points): 29 s on 4 vCPUs (AMD EPYC).", "Together these used 1.7 vCPU-hours."]}}